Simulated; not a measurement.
{"formula": "Zr4CN", "space_group": "I4_1md", "property": "electric field gradients and quadrupole couplings", "method": {"name": "r²SCAN", "program": "dft", "known_error": "In our tests on 74 crystals, 83 quadrupole couplings of various elements lay typically 10% from the measured ones, and within 25% four times in five, though small ones can be far off."}, "notes": ["The gradients are for atoms at rest. Vzz is the tensor's principal value of largest size. A coupling is the size of eQVzz/h, for the isotope's tabulated quadrupole moment Q (Stone, IAEA, INDC(NDS)-0833, 2021). A site's number counts its element's sites in the structure's order."], "caution": "Some of these results are doubtful; see the notes after them.", "values": {"sites": {"Zr1": {"Vzz_1e21_V_per_m2": 12.0, "asymmetry": 0.85, "isotope": "91Zr", "quadrupole_coupling_size_MHz": 51.0, "highest_NQR_line_MHz": 13.8}, "Zr2": {"Vzz_1e21_V_per_m2": 11.0, "asymmetry": 0.55, "isotope": "91Zr", "quadrupole_coupling_size_MHz": 46.7, "highest_NQR_line_MHz": 13.3}, "C": {"Vzz_1e21_V_per_m2": 0.62, "asymmetry": 0.06}, "N": {"Vzz_1e21_V_per_m2": -0.43, "asymmetry": 0.29, "Vzz_axis": "along c", "isotope": "14N", "quadrupole_coupling_size_MHz": 0.214, "highest_NQR_line_MHz": 0.176}}}, "structure": {"cell": {"a": 7.719, "c": 6.709}, "sites": [["Zr", "8b", 0, 0.2016, 0], ["Zr", "8b", 0, 0.2035, 0.4925], ["C", "4a", 0, 0, 0.7421], ["N", "4a", 0, 0, 0.2507]], "relaxed_in": "r²SCAN", "starting_structure": "a calculated one from the Alexandria database"}, "ground_state": {"method": "r²SCAN", "program": "dft", "energy_above_hull_meV_per_atom": 33, "magnetic_order": "none"}, "notes_on_the_results": {"notes": ["By Löwdin's projections, N's p orbital along the axis of Vzz holds 1.41 electrons, and the two across it 1.40 each on average. These counts move charge from anions to cations, so they compare only between sites with like neighbours, and to about 0.03 electron. In our tests an imbalance of under 0.2 electron followed the gradient poorly.", "At Zr1, Zr2 and C, a coarser mesh of k-points may change the gradient by up to a quarter, or by 0.04 × 10²¹ V/m² where it is small.", "Where the asymmetry is near 1, Vzz's sign and axis say little."]}, "run_times": {"this_property": ["r²SCAN single point with electric field gradients (12 atoms, 10×10×10 k-mesh): 11 s on 16 vCPUs (AMD EPYC).", "r²SCAN single point with electric field gradients (12 atoms, 8×8×8 k-mesh): 21 s on 4 vCPUs (AMD EPYC).", "r²SCAN single point (12 atoms, 8×8×8 k-mesh): 29 s on 4 vCPUs (AMD EPYC).", "Together these used 6.3 vCPU-minutes."]}}